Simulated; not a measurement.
{"subject": "Segregation of Ti in place of Al to the coincidence interface of Al3Sc(111) with O-terminated α-quartz SiO2(0001)", "series": ["Guests in place of Al at the coincidence interface of Al3Sc(111) with O-terminated α-quartz SiO2(0001), in which the guest changes", "Ti in place of Al at the interfaces of Al3Sc (L12), in which the other material or the faces that meet changes"], "method": "Plane-wave PAW r²SCAN, at a cutoff of 540 eV, with no spin–orbit coupling, zero-point energy or entropy. The periodic cell has 148 sites and one guest for every 0.87 nm² of the interface, 10.0 Å from its images. Its size is fixed, and its second interface, whose atoms are held, is 15.5 Å away across the Al3Sc. The learned potential PET-MAD proposed forms at the interface from 76 starts. r²SCAN relaxed 7 of those forms, mostly the likeliest to be lowest. The perfect crystal, in a cell of 108 sites, was searched likewise. Throughout, the perfect crystal included, the guest replaces one Al atom. It may prefer another sort of site, which isn't compared here. A guest beside a vacancy wasn't tried, and a large one may lie lower there. Nor was it tried on the sites of the SiO2 or inside that, where it may lie lower. Relaxations ran to 0.015 eV/Å, looser than the program's default, on 4 k-points with a Gaussian smearing of 0.25 eV. Each energy is a single point on 27 k-points, at a smearing of 0.15 eV, with a search for lower electronic states, extrapolated to no smearing. In those the program solves a few k-points and interpolates to the rest, which isn't its default, and the search's trials take a coarser mesh. The other cells' meshes are about as dense. The other methods are such single points on r²SCAN's lowest structures, scaled to their own volume of Al3Sc: PBEsol (510 eV, lengths × 0.9961) and RPBE (510 eV, lengths × 1.0128). Neighbours are an element's atoms up to 1.25 times as far as its nearest. A Bader charge is left out where the program warned that the basins are ill-defined. A segregation energy is a form's energy less that of the guest's lowest form in the perfect crystal, so a negative one means that the interface binds it. Whether the guest would dissolve or precipitate isn't tested.", "known_errors": "In our tests on 6 cases at interfaces, twice the area moved the lowest segregation energy by 0.04 eV on average (8% of the mean size, and at most 0.11 eV), and the change in the work of separation by 0.07 eV on average (8% of the mean size, and at most 0.18 eV). Harder searches on other potentials found a form over 0.05 eV lower, in the bulk or at the interface, in none of 20 random cases, and on the faces in 4 of 20. None of those tests had a compound wire or SiO2. ", "lab_check": "Too few measurements could be compared to pass or fail our segregation energies at interfaces. Against the only one, a loosely measured enthalpy at Al's interface with Al₂O₃, r²SCAN bound the guest too weakly, by 57% of the measured size.", "clean_interface": {"method": "r²SCAN", "surface_cells_of_wire_and_partner": [3, 4], "angle_between_their_shortest_lattice_vectors_deg": 30.0, "wire_strain_percent": 0, "partner_principal_strains_percent": [1.7, 1.7], "wire_thickness_A": 15.5, "partner_thickness_A": 10.6, "wire_atoms_in_a_full_layer": 12, "wire_atoms_added_at_the_interface": 8, "wires_outer_layers": [{"atoms": 8, "spacing_from_the_partners_first_layer_A": 1.27}], "pairs_across_the_interface": {"Al-O": {"shortest_A": 1.75, "within_2.24_A": {"pairs_per_nm2": 10.4, "mean_A": 1.86}}, "Al-Si": {"shortest_A": 2.98}, "Sc-O": {"shortest_A": 2.05, "within_2.83_A": {"pairs_per_nm2": 6.9, "mean_A": 2.21}}, "Sc-Si": {"shortest_A": 3.06, "within_3.37_A": {"pairs_per_nm2": 2.3, "mean_A": 3.07}}}, "parted_face": "The faces keep the interface's own arrangement or number of atoms, so they aren't both perfect.", "work_of_parting_one_layer_within_the_wire_J_m2": 2.08, "bonds_that_the_partners_bare_face_formed_A": {"O-O": [1.46, 1.61, 1.62]}, "partner": "Every layer of it has distorted, by 0.23 to 0.9 Å.", "found_by": "learned potentials' searches over translations and the number of the wire's formula units, with the lowest forms relaxed in r²SCAN. The orientation and termination were chosen, and the interface was kept sharp."}, "doubts": ["Some of these results are doubtful; see the notes after them."], "in_the_perfect_crystal": [{"form": "in place of Al", "r²SCAN": {"site_without_the_guest": {"neighbours": "4 Sc at a mean 2.89 Å and 8 Al at a mean 2.89 Å", "Voronoi_volume_A3": 17.1}, "guest_to_neighbours_A": {"Al": [2.86, 2.86, 2.86, 2.86, 2.86, 2.86, 2.86, 2.86], "Sc": [2.93, 2.93, 2.93, 2.93]}, "guest_Voronoi_volume_A3": 16.9, "largest_move_of_the_host_A": 0.05, "guest_Bader_charge_e": 0.7, "guest_Hirshfeld_moment_muB": 1.27}, "PBEsol": {"guest_Hirshfeld_moment_muB": 0.66}, "RPBE": {"guest_Hirshfeld_moment_muB": 1.03}}], "at_the_interface": [{"form": "in place of Al, 0.4 Å from the plane", "such_places_per_nm2": 1.15, "r²SCAN": {"site_without_the_guest": {"neighbours": "1 O at a mean 1.89 Å and 3 Al at a mean 2.69 Å", "Voronoi_volume_A3": 19.0}, "guest_off_that_site_A": 0.68, "guest_to_neighbours_A": {"O": [2.14, 2.2, 2.65], "Al": [2.76, 2.91, 2.93, 3.07], "Si": [2.88, 3.22]}, "guest_Voronoi_volume_A3": 17.9, "largest_move_of_the_host_A": 0.42, "guest_Hirshfeld_moment_muB": 1.6, "segregation_energy_eV": -0.65}}, {"form": "in place of Al, 0.6 Å from the plane (the tightest site)", "such_places_per_nm2": 1.15, "r²SCAN": {"site_without_the_guest": {"neighbours": "2 O at a mean 1.86 Å", "Voronoi_volume_A3": 15.4}, "guest_off_that_site_A": 0.39, "guest_to_neighbours_A": {"O": [2.04, 2.1], "Al": [2.55, 2.65, 2.77, 2.79, 2.98]}, "guest_Voronoi_volume_A3": 16.0, "largest_move_of_the_host_A": 0.31, "guest_Hirshfeld_moment_muB": 0.58, "segregation_energy_eV": -0.57}}, {"form": "in place of Al, 2.8 Å from the plane", "such_places_per_nm2": 1.15, "r²SCAN": {"site_without_the_guest": {"neighbours": "8 Al at a mean 2.94 Å and 3 Sc at a mean 2.94 Å", "Voronoi_volume_A3": 19.2}, "guest_to_neighbours_A": {"Al": [2.69, 2.82, 2.89, 2.9, 2.92, 2.93, 3.01, 3.08], "Sc": [2.92, 2.93, 3.09]}, "guest_Voronoi_volume_A3": 18.7, "largest_move_of_the_host_A": 0.19, "guest_Hirshfeld_moment_muB": 1.05, "segregation_energy_eV": -0.38}}, {"form": "in place of Al, 3.1 Å from the plane", "such_places_per_nm2": 1.15, "r²SCAN": {"site_without_the_guest": {"neighbours": "8 Al at a mean 2.85 Å and 3 Sc at a mean 2.90 Å", "Voronoi_volume_A3": 17.4}, "guest_to_neighbours_A": {"Al": [2.47, 2.65, 2.84, 2.85, 2.87, 2.89, 2.91, 2.93], "Sc": [2.97, 2.97, 2.98]}, "guest_Voronoi_volume_A3": 16.9, "largest_move_of_the_host_A": 0.22, "guest_Hirshfeld_moment_muB": 0.76, "segregation_energy_eV": -0.35}}, {"form": "in place of Al, 0.6 Å from the plane", "such_places_per_nm2": 1.15, "r²SCAN": {"site_without_the_guest": {"neighbours": "2 O at a mean 1.80 Å", "Voronoi_volume_A3": 16.3}, "guest_to_neighbours_A": {"O": [1.9, 1.96]}, "guest_Voronoi_volume_A3": 17.3, "largest_move_of_the_host_A": 0.22, "guest_Hirshfeld_moment_muB": 0.99, "segregation_energy_eV": -0.35}}, {"form": "in place of Al, 3.1 Å from the plane", "such_places_per_nm2": 1.15, "r²SCAN": {"site_without_the_guest": {"neighbours": "8 Al at a mean 2.91 Å, 4 Sc at a mean 2.88 Å and 4 O at a mean 4.44 Å", "Voronoi_volume_A3": 17.2}, "guest_to_neighbours_A": {"Al": [2.64, 2.71, 2.8, 2.87, 2.87, 2.99, 3.01, 3.04], "Sc": [2.87, 2.93, 2.98, 3.01]}, "guest_Voronoi_volume_A3": 17.0, "largest_move_of_the_host_A": 0.24, "guest_Hirshfeld_moment_muB": 1.01, "segregation_energy_eV": -0.27}}, {"form": "in place of Al, 2.9 Å from the plane (the roomiest site)", "such_places_per_nm2": 1.15, "r²SCAN": {"site_without_the_guest": {"neighbours": "6 Al at a mean 2.95 Å and 4 Sc at a mean 2.92 Å", "Voronoi_volume_A3": 20.9}, "guest_to_neighbours_A": {"Al": [2.83, 2.84, 2.87, 2.95, 3.02, 3.03], "Sc": [2.92, 2.93, 3.02, 3.06]}, "guest_Voronoi_volume_A3": 20.9, "largest_move_of_the_host_A": 0.14, "guest_Bader_charge_e": 0.45, "guest_Hirshfeld_moment_muB": 1.53, "segregation_energy_eV": 0.15}}], "lowest_form": {"segregation_energy_eV": {"r²SCAN": -0.65}, "agreement": "In r²SCAN the interface binds the guest."}, "cohesion": {"method": "The cell is parted between its two materials by 13 Å of vacuum, with a dipole correction, and relaxed. The change in the work of separation is the guest's energy on the faces less that in its lowest form at the interface (Rice and Wang's measure), so a positive one strengthens it and a negative one embrittles it. This is ideal brittle parting, with no plasticity, and it matters only as far as the guest gathers there. r²SCAN relaxed 4 of the potential's forms on the faces. The two materials stay joined at the cell's second interface.", "lab_check": "This sort missed its lab check, of the sign of a guest's effect on adhesion. With the guest in the lowest form that counted on either face, r²SCAN (in some cases r²SCAN+rVV10) had the right sign in 12 of 13 cases where it lowers a measured adhesion, and in 6 of 11 where it raises one (3 of 11 before we found values on oxides' faces unsound, and stopped counting them). With the guest kept on the wire's face those were 9 of 13 and 9 of 11. Most of the measurements are loose, and a bare face can be far more reactive than a real one.", "doubts": ["The bare oxygen-rich face is far more reactive than a real one, and the lowest way of pairing its oxygens wasn't searched for.", "Some of these results are doubtful; see the notes after them."], "with_the_guest_on_the_face_of_the_wire": {"form": "in place of Al, 2.4 Å beneath the outermost plane of the face of Al3Sc", "r²SCAN": {"site_without_the_guest": {"neighbours": "4 Sc at a mean 2.88 Å and 8 Al at a mean 2.91 Å", "Voronoi_volume_A3": 17.2}, "guest_to_neighbours_A": {"Sc": [2.84, 2.87, 2.95, 2.98], "Al": [2.84, 2.84, 2.86, 2.89, 2.9, 2.9, 2.9, 2.93]}, "guest_Voronoi_volume_A3": 17.1, "largest_move_of_the_host_A": 0.08, "guest_Bader_charge_e": 0.67, "guest_Hirshfeld_moment_muB": 1.16, "change_in_work_function_eV": 0.02, "segregation_energy_eV": -0.21}, "PBEsol": {"guest_Hirshfeld_moment_muB": 0.75}, "RPBE": {"guest_Hirshfeld_moment_muB": 0.95}, "change_in_work_of_separation_eV_per_guest": {"r²SCAN": 0.44}, "at_this_coverage": {"r²SCAN": {"J_m2": 0.08, "percent_of_the_clean_work": 1.3}}, "agreement": "In r²SCAN it raises the work of this parting, which may not be the easiest."}, "with_the_guest_on_the_face_of_the_other_material": "No value is given. That parting may be the easier one.", "notes_on_the_results": {"doubts": ["In r²SCAN, PBEsol and RPBE, on the faces, the cell without the guest is magnetic, and the guest can change its moments.", "The clean Al3Sc parts more easily within itself, so this isn't where the joint would break, and its own atoms may also gain by staying on the other face.", "So its faces are metastable, and the value of a guest that disturbs them is unsure by up to about 3.8 eV."]}}, "structure": {"about": "The lowest form at the interface, relaxed in r²SCAN, in Å, from the guest outwards. The interface is normal to z.", "cell": [[8.669, 5.005, 0.0], [-8.669, 5.005, 0.0], [-0.989, 0.614, 26.076]], "atoms": "Ti 0.00 0.00 0.00; O 1.23 1.47 0.95; O -1.18 -1.55 1.02; O -0.93 0.99 2.27; Al 1.53 -2.25 -0.50; Si 0.09 2.20 1.85; Al -1.42 -0.53 -2.48; Al 1.46 -0.48 -2.50; Al -2.42 -1.86 -0.30; Si -0.27 -2.64 1.82; Sc -0.01 1.99 -2.55; O -0.68 3.30 0.93; O 0.71 -3.38 0.76; O 0.56 -1.92 2.99; Sc 3.08 2.04 0.12; Al -2.15 3.09 -0.17; Si -1.99 0.62 3.49; Al 0.02 -3.08 -2.67; O 3.04 -1.25 2.46; Al -2.91 1.88 -2.43; O 4.22 0.44 0.71; O -3.92 -1.64 0.71; O 0.67 2.90 3.18; O -3.29 -0.12 2.89; Si 1.96 -1.45 3.64; Al 2.90 1.95 -2.71; O 1.69 -0.03 4.34; O -1.14 -3.86 2.44; O -1.39 -0.43 4.56; Si -4.42 -0.56 1.83; Si 4.43 -0.71 1.86; Sc -2.87 -3.02 -2.80; Sc 2.91 -3.06 -2.73; Al -4.67 1.87 -0.11; Al -4.31 -0.54 -2.60; Al 4.31 -0.53 -2.66; Sc 0.00 -1.38 -4.99; O -5.05 0.71 1.13; O -2.35 2.04 4.19; Al -1.42 1.14 -4.96; Al 1.44 1.13 -4.98; Si 2.07 3.42 3.79; O 5.11 -2.00 1.09; Al 5.67 0.52 -0.56; O 2.47 -2.56 4.70; O -2.31 -2.98 4.57; Al -2.88 -1.33 -5.03; Al 2.89 -1.36 -5.03; Si -1.85 -1.70 5.48; O 2.58 2.38 4.91; Si 2.33 0.88 5.51; O 5.25 0.02 3.05; Al 0.02 3.63 -4.99; O -5.56 -1.52 2.54; Si -1.84 3.15 5.26; Al 1.44 -3.89 -5.02; Al -1.43 -3.88 -5.07; O -0.53 2.59 6.00; Al -4.32 1.14 -5.03; Al 4.32 1.12 -5.05; O -0.61 -2.07 6.45; O 1.32 0.93 6.77; O 3.73 0.21 5.93; O -3.14 -1.29 6.35; Al 0.02 0.32 -7.35; Si 0.17 1.94 7.30; Al -7.11 -0.60 -2.49; Si 6.58 0.70 3.67; Al 7.20 -0.55 -2.70; O 1.20 -3.93 6.59; Sc -5.76 -1.35 -5.04; Sc 5.79 -1.38 -5.02; O -3.01 3.45 6.32; O -4.92 0.60 6.04; Al -1.42 -2.18 -7.38; Al 1.47 -2.19 -7.37; Sc -2.87 0.33 -7.38; Sc 2.91 0.33 -7.39; Al -1.42 2.81 -7.36; Al 1.47 2.82 -7.38; Si 0.22 -3.01 7.48; O -6.80 -0.10 4.37; Si -4.22 -0.40 7.12; O -0.95 1.15 8.16; Si -6.34 1.02 5.44; Si 4.58 -0.60 7.04; Sc 8.52 0.05 -0.26; O 7.27 -0.46 4.55; Sc 0.02 -4.70 -7.38; O 0.81 3.08 8.20; O 1.13 -2.09 8.47; O 3.62 -1.59 7.88; Al -4.32 -2.17 -7.40; Al 4.36 -2.17 -7.40; O -3.52 0.55 8.22; O -0.82 -3.95 8.30; Al -5.76 0.33 -7.39; Si -2.29 1.16 9.04; Al 5.80 0.32 -7.40; O -5.33 -1.35 7.79; O 5.30 0.53 7.92; Si 2.58 -1.74 9.10; Al 1.47 -0.50 -9.71; Al -1.44 -0.49 -9.74; Si 2.15 3.67 8.90; O -2.56 -2.26 9.32; Sc 0.02 1.98 -9.73; Al 0.03 -3.02 -9.70; Al -2.87 2.00 -9.77; O 2.66 -0.41 10.04; Al 2.92 2.01 -9.77; O -2.76 2.53 9.78; Sc -2.86 -2.99 -9.76; O -2.10 0.22 10.40; Sc 2.92 -2.99 -9.76; Al -4.32 -0.50 -9.78; Al 4.36 -0.49 -9.77; O 2.55 2.70 10.15; Si 6.35 1.22 8.92; Al -2.44 -1.56 10.98; O -6.81 0.15 9.41; Sc 1.96 1.05 11.43; Al -0.83 0.87 11.73; Al 0.36 -1.61 11.76; O -5.58 2.21 10.33; Al -2.35 3.58 11.20; Sc 0.01 -1.36 -11.99; O 6.21 0.34 10.35; Al -7.18 -0.52 -9.74; Al 7.23 -0.51 -9.74; Al 3.27 -1.39 11.64; Sc -3.90 1.09 11.52; Al 1.51 1.17 -12.07; Al 0.20 3.40 11.78; Al -1.35 1.17 -12.21; Sc -0.89 -4.04 11.79; Al -2.83 -1.27 -12.14; Al 0.04 3.69 -12.01; Al 2.89 -1.29 -12.16; Al 1.47 -3.79 -12.02; Al -5.11 -1.54 11.56; Al -1.41 -3.85 -12.06; Al 4.96 1.09 11.78; Al -4.31 1.18 -12.15; Al 4.34 1.21 -12.13; Al -6.80 0.83 11.06; Sc -5.74 -1.26 -12.25; Sc 5.82 -1.38 -12.20"}, "notes_on_the_results": {"doubts": ["In PBEsol and RPBE, at the interface, there's no value. Another form or spin state lies over 0.05 eV below r²SCAN's lowest there, in those methods."]}, "run_times": ["relaxations with the learned potential PET-MAD, which propose the guest's sites, 3 runs (108 to 148 atoms): 81 to 798 s each on 16 vCPUs (AMD EPYC).", "r²SCAN relaxation, 19 runs (108 to 148 atoms): 58 to 1,947 s each on 8 vCPUs (AMD EPYC, Intel Xeon).", "r²SCAN single point, with a search for lower electronic states, in the DFT code, 2 runs (108 atoms): 312 to 1,389 s each on 8 vCPUs (AMD EPYC, Intel Xeon).", "r²SCAN single point, with a search for lower electronic states, in the DFT code, 14 runs (108 to 148 atoms): 241 to 2,796 s each on 16 vCPUs (AMD EPYC, Intel Xeon).", "PBEsol stresses of the perfect crystal, for its lattice, in the DFT code (4 atoms): 5 s on 16 vCPUs (AMD EPYC).", "PBEsol single point, with a search for lower electronic states, in the DFT code (108 atoms): 212 s on 16 vCPUs (Intel Xeon).", "PBEsol single point, with a search for lower electronic states, in the DFT code (108 atoms): 146 s on 8 vCPUs (AMD EPYC).", "RPBE stresses of the perfect crystal, for its lattice, in the DFT code (4 atoms): 5 s on 16 vCPUs (AMD EPYC).", "RPBE single point, with a search for lower electronic states, in the DFT code (108 atoms): 289 s on 16 vCPUs (Intel Xeon).", "RPBE single point, with a search for lower electronic states, in the DFT code (108 atoms): 171 s on 8 vCPUs (AMD EPYC).", "r²SCAN single point, with a search for lower electronic states, in the DFT code, 2 runs (148 atoms): 32 to 56 s each on one H200.", "PBEsol single point, with a search for lower electronic states, in the DFT code, 3 runs (148 atoms): 24 to 45 s each on one H100.", "PBEsol single point, with a search for lower electronic states, in the DFT code, 2 runs (148 atoms): 16 to 32 s each on one H200.", "RPBE single point, with a search for lower electronic states, in the DFT code, 3 runs (148 atoms): 29 to 58 s each on one H100.", "RPBE single point, with a search for lower electronic states, in the DFT code, 2 runs (148 atoms): 18 to 41 s each on one H200.", "r²SCAN relaxation (148 atoms): 34 s on one H200.", "r²SCAN relaxation, 7 runs (148 atoms): 15 to 28 s each on one H100.", "r²SCAN single point, with a search for lower electronic states, in the DFT code, 5 runs (148 atoms): 79 to 108 s each on one H100."]}